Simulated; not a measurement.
{"material": "amorphous Sn₆₉Ga₃₁ oxide", "family": "amorphous oxide semiconductors", "design": {"base": "Sn", "second": "Ga", "second_percent": 31, "third": null, "third_percent": 0, "fourth": null, "fourth_percent": 0}, "nominal_atomic_percent": {"Ga": 10.9, "O": 64.85, "Sn": 24.25}, "method": "One cell of this glass, which learned potentials quenched from the melt and DFT then relaxed. One cell's values scatter about the glass's. Springs kept the hot anions from pairing. So fast a quench leaves more disorder than a real glass has, and the composition may really crystallise or unmix. VASP then calculated the cells in r²SCAN+rVV10 at one k-point, without spin. A cell counts as relaxed if no force is over 0.15 eV/Å. A learned potential proposes how the ions follow a strain or a field, and directions in which it slides are pinned. That can leave one cell's modulus a fifth too high. The moduli are Voigt's averages, an upper bound. Neighbours are counted within 1.32 times the cation's usual distance to its three nearest anions, and their means are over the cations. The mean bond length averages each kind of bond's median. The formation energy is from the elements' crystals and molecules, whose runs had their own cutoff and k-meshes, with no correction. The electrons' responses are plain r²SCAN's. ε∞ is from our DFT code, by perturbation theory on a 3×3×3 mesh, with the cells as VASP had relaxed them. The ions' part of κ is VASP's, with Born charges from a finite field at one k-point. The spectrum is VASP's, of independent electrons on a 3×3×3 mesh, with the empty bands raised by HSE06's shift. Tauc's line is fitted where α is 30,000 to 200,000 per cm, and no gap is given where it ends well below the cells' lowest transitions. The index is at 633 nm, from our DFT code's ε∞, with that spectrum's dispersion.", "check_against_measurements": {"summary": "Against measurements on dense films and bulk glasses of oxides and oxynitrides, this method's mean error, and its root-mean-square error in a change, were: density 1% low and 5% (45 cases); Young's modulus 18% low and 21% (29 cases); index 1% high and 3% (34 cases); dielectric constant κ 3% low and 37% (76 cases); Tauc gap 13% low and 23% (31 cases, and 1 with no value). Over amorphous materials of all sorts, they were 1% high and 2% for 50 bond lengths, and 1% high and 13% for 53 coordination numbers. No formation energy or thermal conductivity was compared. Those cases had ε∞ from VASP's finite field at one k-point, so the index and κ with our DFT code's ε∞ haven't been compared with measurements.", "properties": {"density": {"bar": "met", "least_change_taken_as_resolved": "12%"}, "Young's modulus": {"bar": "missed, with an error in a change of 21% (23% among films), against a bar of 11% and 64% for predicting no change", "least_change_taken_as_resolved": "26%"}, "refractive index": {"bar": "missed, with an error in a change of 4.1% among films, against a bar of 3.5% and 19% for predicting no change", "least_change_taken_as_resolved": "7%"}, "dielectric constant κ": {"bar": "missed, with an error in a change of 37% (45% among films), against a bar of 15% and 90% for predicting no change", "least_change_taken_as_resolved": "57%"}, "mean bond length": {"bar": "missed, with an error in a change of 2.7% among films, against a bar of 2% and 22% for predicting no change", "least_change_taken_as_resolved": "4%"}, "mean coordination number": {"bar": "missed, with an error in a change of 13% (15% among films), against a bar of 10% and 69% for predicting no change", "least_change_taken_as_resolved": "17%"}}}, "atoms_in_the_cell": {"Ga": 10, "O": 63, "Sn": 24}, "density_g_per_cm3": 6.056, "youngs_modulus_gpa": 122.711, "mean_coordination": 5.588, "mean_bond_length_angstrom": 2.027, "formation_energy_ev_per_atom": -1.791, "static_dielectric_constant": 13.071, "refractive_index": 2.051, "bulk_modulus_gpa": 108.739, "shear_modulus_gpa": 46.768, "electronic_dielectric_constant": 4.013, "hse06_gap_between_levels_at_gamma_ev": 2.296, "failures": [], "structure_from_the_learned_potential": {"cubic_cell_side_angstrom": 10.791, "positions_angstrom": {"Ga": [[8.987, 5.034, 2.143], [8.816, 2.196, 9.837], [10.148, 7.676, 3.936], [4.165, 6.384, 5.758], [3.203, 2.869, 1.652], [10.766, 9.541, 1.963], [2.213, 1.773, 4.396], [6.478, 6.807, 7.548], [1.27, 6.031, 6.409], [3.204, 1.09, 7.299]], "O": [[3.179, 1.128, 0.967], [0.637, 0.272, 1.375], [10.394, 4.179, 1.243], [10.398, 6.634, 5.405], [4.603, 4.8, 9.899], [6.991, 3.286, 10.035], [2.932, 5.185, 6.543], [1.578, 1.171, 8.316], [9.464, 8.219, 9.018], [5.968, 10.167, 5.066], [7.346, 9.198, 10.68], [5.781, 1.103, 0.421], [0.54, 9.118, 6.121], [6.708, 8.214, 2.727], [3.858, 1.097, 3.79], [10.119, 3.342, 9.073], [2.351, 2.334, 6.157], [1.901, 4.044, 8.637], [4.968, 3.249, 2.192], [2.48, 7.288, 5.417], [3.781, 9.256, 3.465], [9.266, 6.796, 2.658], [0.774, 8.648, 3.355], [8.307, 0.497, 4.987], [6.485, 6.806, 9.394], [5.221, 1.063, 6.818], [10.053, 1.433, 3.497], [8.166, 3.468, 6.271], [1.756, 2.746, 2.907], [8.999, 8.802, 4.887], [2.916, 7.091, 1.86], [7.293, 5.678, 4.482], [7.084, 2.568, 3.748], [1.291, 0.176, 4.556], [2.564, 4.304, 0.705], [0.962, 2.315, 0.11], [0.108, 4.515, 6.42], [5.353, 6.29, 1.106], [4.077, 2.411, 8.553], [3.29, 10.13, 6.463], [4.968, 3.34, 5.085], [10.316, 1.76, 6.215], [8.257, 6.612, 6.983], [10.306, 8.333, 0.65], [9.5, 4.203, 3.829], [8.758, 2.003, 0.957], [7.584, 1.057, 8.857], [4.669, 6.093, 3.972], [1.693, 9.441, 9.819], [8.912, 9.625, 2.333], [4.805, 10.415, 8.956], [5.4, 5.332, 7.064], [1.32, 6.201, 10.404], [9.855, 0.467, 9.737], [7.214, 4.314, 1.87], [3.81, 7.516, 9.58], [5.206, 7.776, 6.493], [0.57, 7.021, 7.842], [6.743, 8.996, 8.114], [6.264, 0.435, 2.798], [9.166, 9.958, 7.194], [4.754, 9.115, 1.007], [8.312, 6.089, 0.46]], "Sn": [[8.299, 7.962, 1.228], [5.433, 8.626, 9.934], [10.205, 10.671, 5.557], [1.072, 0.465, 10.152], [9.757, 8.011, 6.974], [5.697, 1.517, 9.279], [0.666, 2.882, 7.432], [5.576, 1.462, 4.818], [0.81, 4.246, 10.359], [0.537, 7.873, 9.732], [7.502, 9.777, 3.807], [8.903, 2.446, 4.75], [3.392, 6.137, 0.222], [10.76, 2.218, 1.882], [6.841, 2.258, 1.651], [5.26, 9.759, 6.913], [5.922, 4.468, 3.738], [3.921, 4.37, 8.075], [4.689, 7.621, 2.563], [4.381, 10.784, 2.036], [8.404, 9.971, 9.052], [8.872, 5.19, 5.617], [6.555, 5.205, 10.665], [2.235, 9.192, 4.874]]}}, "structure_relaxed_by_dft": {"cubic_cell_side_angstrom": 10.769, "positions_angstrom": {"Ga": [[8.964, 5.023, 2.13], [8.787, 2.205, 9.813], [10.138, 7.65, 3.917], [4.158, 6.359, 5.741], [3.191, 2.85, 1.635], [10.745, 9.52, 1.965], [2.215, 1.779, 4.391], [6.476, 6.791, 7.523], [1.268, 6.02, 6.384], [3.183, 1.08, 7.294]], "O": [[3.161, 1.101, 0.945], [0.634, 0.282, 1.389], [10.381, 4.176, 1.249], [10.384, 6.625, 5.396], [4.602, 4.774, 9.869], [6.996, 3.288, 9.979], [2.92, 5.155, 6.514], [1.56, 1.159, 8.305], [9.452, 8.206, 9.001], [5.941, 10.14, 5.043], [7.33, 9.186, 10.656], [5.759, 1.116, 0.405], [0.55, 9.119, 6.128], [6.688, 8.19, 2.724], [3.864, 1.097, 3.79], [10.096, 3.35, 9.054], [2.351, 2.346, 6.155], [1.9, 4.039, 8.623], [4.955, 3.235, 2.184], [2.478, 7.275, 5.399], [3.764, 9.237, 3.453], [9.218, 6.781, 2.66], [0.793, 8.626, 3.352], [8.259, 0.502, 4.99], [6.474, 6.793, 9.373], [5.249, 1.066, 6.829], [10.005, 1.417, 3.494], [8.13, 3.466, 6.275], [1.745, 2.741, 2.898], [8.988, 8.795, 4.864], [2.9, 7.07, 1.849], [7.259, 5.664, 4.507], [7.062, 2.56, 3.752], [1.282, 0.185, 4.544], [2.561, 4.297, 0.703], [0.971, 2.318, 0.118], [0.096, 4.502, 6.41], [5.352, 6.28, 1.098], [4.052, 2.394, 8.547], [3.296, 10.118, 6.443], [4.942, 3.341, 5.09], [10.288, 1.755, 6.211], [8.256, 6.608, 6.966], [10.289, 8.304, 0.65], [9.473, 4.192, 3.827], [8.737, 2.004, 0.963], [7.568, 1.05, 8.827], [4.657, 6.077, 3.952], [1.709, 9.421, 9.821], [8.884, 9.619, 2.317], [4.785, 10.383, 8.942], [5.396, 5.307, 7.048], [1.316, 6.186, 10.373], [9.843, 0.47, 9.732], [7.195, 4.298, 1.86], [3.792, 7.495, 9.554], [5.197, 7.761, 6.47], [0.589, 7.016, 7.829], [6.746, 8.984, 8.083], [6.261, 0.423, 2.763], [9.146, 9.946, 7.174], [4.749, 9.096, 1.0], [8.301, 6.073, 0.441]], "Sn": [[8.277, 7.947, 1.215], [5.419, 8.602, 9.91], [10.172, 10.652, 5.531], [1.086, 0.467, 10.151], [9.753, 8.005, 6.959], [5.685, 1.508, 9.24], [0.657, 2.876, 7.427], [5.569, 1.468, 4.83], [0.808, 4.239, 10.343], [0.549, 7.861, 9.71], [7.479, 9.76, 3.789], [8.878, 2.443, 4.762], [3.385, 6.113, 0.214], [10.728, 2.215, 1.889], [6.825, 2.239, 1.657], [5.261, 9.736, 6.896], [5.903, 4.456, 3.731], [3.91, 4.347, 8.046], [4.672, 7.602, 2.554], [4.369, 10.756, 2.035], [8.4, 9.956, 9.034], [8.859, 5.179, 5.613], [6.545, 5.188, 10.635], [2.228, 9.181, 4.872]]}}, "run_times": ["r²SCAN response to a field in our DFT code, 4 runs (97 to 102 atoms): 27 to 29 s each on one H100."]}